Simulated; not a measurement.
{"formula": "SrAcOsO6", "space_group": "P-31c", "property": "relaxed structure and formation energy", "method": {"name": "r²SCAN", "program": "dft", "known_error": "On oxides and halides in our tests, it missed measured formation enthalpies by 0.07 eV per atom and volumes by 1% on average."}, "notes": ["The values with spin–orbit coupling rest on a further run, with no atom moved and the spins started along c. All the others leave it out.", "The hull is built from a list of measured and predicted phases of these elements, in the same method. Most of those were relaxed by a learned potential and then loosely by DFT, which in a few left the potential's cell as it was.", "In our tests the cohesive energies of 22 transition metals missed by 0.4 eV per atom on average, and a compound carries its elements' errors in proportion.", "The states at the Fermi level are averaged over about 0.1 eV.", "The formation energy is relative to fcc Sr (ferromagnetic in r²SCAN, unlike the real metal; the moments lower that metal by about 8 meV per Sr atom), fcc Ac, hcp Os and O₂ molecules.", "Our list of phases has no other structure of this formula, so none was compared.", "Actinium has no stable isotope, so this crystal is radioactive.", "Without a U, r²SCAN can turn an insulating oxide or halide with moments into a metal.", "The magnetic orders were compared without spin–orbit coupling, which is strong on Os, and can change which is lowest.", "r²SCAN can give a metal moments that are too large, or that the real one lacks, and can choose the wrong order."], "caution": "Some of these results are doubtful; see the notes after them.", "structure": {"cell": {"a": 5.964, "c": 9.061}, "sites": [["Sr", "2b", 0, 0, 0], ["Ac", "2c", "1/3", "2/3", 0.25], ["Os", "2d", "2/3", "1/3", 0.25], ["O", "12i", 0.074, 0.4009, 0.634]], "relaxed_in": "r²SCAN", "before_relaxation": {"source": "a calculated one from the Alexandria database", "space_group": "P-31c", "cell": {"a": 5.954, "c": 9.58}, "sites": [["Sr", "2b", 0, 0, 0], ["Ac", "2c", "1/3", "2/3", 0.25], ["Os", "2d", "2/3", "1/3", 0.25], ["O", "12i", 0.0696, 0.3979, 0.6381]]}}, "values": {"formation_energy_eV_per_atom": -2.269, "energy_above_hull_meV_per_atom": 97, "cohesive_energy_eV_per_atom": 5.66, "band_gap_eV": 0.0, "states_at_fermi_level_per_eV_per_atom": 0.5, "unenhanced_sommerfeld_coefficient_mJ_per_K2_per_mol_of_atoms": 1.17, "density_g_per_cm3": 7.15, "volume_Å3_per_atom": 15.51, "magnetic_order": "ferromagnetic", "kind_of_order_is_decided_in_this_method": true, "net_moment_μB_per_formula_unit": 1.0, "formation_energy_with_spin_orbit_eV_per_atom": -2.273, "band_gap_with_spin_orbit_eV": 0.0, "states_at_fermi_level_with_spin_orbit_per_eV_per_atom": 0.45, "dimensions_of_bonding": 3, "is_polar": false, "nearest_neighbours_Å": {"Os–O": 1.89, "Ac–O": 2.49, "Sr–O": 2.52}, "neighbours": {"Sr": "6 O at 2.52 Å [SrO₆ octahedron, angles 81 to 99°]", "Ac": "6 O at 2.49 Å", "Os": "6 O at 1.89 Å [OsO₆ octahedron]", "O": "1 Os at 1.89 Å, 1 Ac at 2.49 Å and 1 Sr at 2.52 Å"}, "shortest_distances_of_other_pairs_Å": {"Ac–Os": 3.44}, "lowest_mixture_of_other_formulas": [{"formula": "Sr2OsO6", "space_group": "P-3", "share_of_atoms": 0.5, "formation_energy_eV_per_atom": -2.091, "structure_is_by_analogy": true}, {"formula": "Ac3Os2O10", "space_group": "C2/m", "share_of_atoms": 0.417, "formation_energy_eV_per_atom": -2.552, "structure_is_by_analogy": true}, {"formula": "Ac2O2(O2)", "space_group": "C2/m", "share_of_atoms": 0.083, "formation_energy_eV_per_atom": -3.087, "structure_is_by_analogy": true}], "energy_above_that_mixture_meV_per_atom": 97}, "notes_on_the_results": {"notes": ["DFT reaches this structure both by itself and after a learned potential has taken the relaxation's first steps. No distortion of lower symmetry was looked for, except any that an order of spins or orbitals brings, so the crystal may be unstable against one.", "Through its 6 O, Sr shares corners with 6 Ac and 6 Os. Through its 6 O, Ac shares edges with 3 Os, and corners with 6 Sr. Through its 6 O, Os shares edges with 3 Ac, and corners with 6 Sr.", "The Os ions lie on a symmetry axis and, by a rough count from the net moment, may have their d level partly filled. Uniform strains that split it led to no clearly lower state, but no run started from a Jahn–Teller distortion that alternates from ion to ion. So r²SCAN could have missed a gap that needs such a distortion, or an order of the orbitals or charges."]}, "run_times": {"relaxation_and_ground_state": ["The learned potential PET-MAD, first guess at the structure, which DFT may not use (18 atoms): 16 s on 4 vCPUs (AMD EPYC).", "r²SCAN single point, 4 runs (18 atoms): from 16 s (144 k-points, light settings) to 45 s (48 k-points, spin-polarised) on 4 vCPUs (Intel Xeon), summing to 2.1 min.", "r²SCAN single point, 11 runs (spin-polarised): from 18 s (18 atoms, 81 k-points, light settings) to 4.2 min (36 atoms, 192 k-points) on 16 vCPUs, summing to 15 min.", "r²SCAN relaxation, 4 runs (spin-polarised): from 57 s (18 atoms, 75 k-points, 5 steps) to 11 min (36 atoms, 72 k-points, 8 steps) on 16 vCPUs (Intel Xeon), summing to 19 min.", "r²SCAN single point with band energies, 2 runs (18 atoms, 384 k-points, spin-polarised): 55 s (bands at 3 k-points) and 66 s (bands at 124 k-points) on 16 vCPUs (Intel Xeon).", "r²SCAN single point with density of states (18 atoms, 81 k-points, 648-point k-mesh for the density of states, spin-polarised): 52 s on 16 vCPUs (Intel Xeon).", "r²SCAN+SOC single point with density of states (18 atoms, 81 k-points, 648-point k-mesh for the density of states): 4.5 min on 16 vCPUs (Intel Xeon).", "Together these used 11 vCPU-hours."]}}